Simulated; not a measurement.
{"formula": "YPtCu4", "space_group": "F-43m", "property": "plasma frequency and Fermi velocity", "method": {"name": "r²SCAN", "program": "The DFT code and BoltzTraP2 26.3.1", "known_error": "In our tests on 28 metals, its plasma frequencies missed the measured ones by 13% in the median and were mostly too high, most of all in the magnets Fe and FeSn, at 1.7 and 2.6 times the measured."}, "notes": ["BoltzTraP2 interpolated the bands from 3654 irreducible k-points. The sums over the Fermi surface are at 300 K, without spin–orbit coupling. The plasma frequency is Drude's, unscreened. All electrons are taken to have one mean free path λ, which isn't calculated. Correlations that make electrons heavier are left out."], "values": {"plasma_frequency_eV": 4.52, "rms_fermi_velocity_1e5_m_per_s": 3.97, "resistivity_times_mean_free_path_1e-16_ohm_m2": 11.6}, "structure": {"cell": {"a": 7}, "sites": [["Y", "4a", 0, 0, 0], ["Pt", "4c", 0.25, 0.25, 0.25], ["Cu", "16e", 0.624, 0.624, 0.624]], "relaxed_in": "r²SCAN", "starting_structure": "a calculated one from the Alexandria database"}, "ground_state": {"method": "r²SCAN", "program": "dft", "energy_above_hull_meV_per_atom": 38, "magnetic_order": "none"}, "notes_on_the_results": {"notes": ["On their own k-mesh, these sums have 0.71 states per eV and atom at the Fermi level."]}, "run_times": {"this_property": ["r²SCAN single point with band energies, 8 runs (6 atoms, 8×8×8 k-mesh): from 9 s (bands at 45 k-points) to 35 s (bands at 320 k-points) on 4 vCPUs (AMD EPYC), summing to 3.2 min.", "r²SCAN single point with band energies, 5 runs (6 atoms, 8×8×8 k-mesh): from 8 s (bands at 511 k-points) to 20 s (bands at 1,218 k-points) on 16 vCPUs (AMD EPYC), summing to 82 s.", "BoltzTraP2, band interpolation and Boltzmann transport, 5 runs (6 atoms, 4 bands): from 8 s (45 irreducible k-points) to 33 s (1,330 irreducible k-points) on 4 vCPUs (AMD EPYC), summing to 71 s.", "BoltzTraP2, band interpolation and Boltzmann transport (6 atoms, 4 bands, 3,654 irreducible k-points): 2.7 min on 32 vCPUs (AMD EPYC).", "Together these used 2.1 vCPU-hours."]}}